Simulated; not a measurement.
{"formula": "SrPt2Sn2", "space_group": "C2/m", "property": "relaxed structure and formation energy", "method": {"name": "r²SCAN", "program": "our DFT code", "known_error": "On alloys and other crystals with few anions or none in our tests, it missed measured formation enthalpies by 0.05 eV per atom and volumes by 1.5% on average. Its competing phases and elements may have used any of our builds. Put on one zero, their energies agreed within 0.13 meV per atom in nine of ten, but about one magnetic run in fifty ended in another state."}, "notes": ["A learned potential took the relaxation's first steps, and DFT finished it. No distortion of lower symmetry was looked for, except any that an order of spins or orbitals brings, so the crystal may be unstable against one.", "The values with spin–orbit coupling rest on a further run, with no atom moved. All the others leave it out. In our tests on six compounds, our DFT code and VASP differed by 0.01 eV per atom on average in the coupling's effect on the formation energy.", "The hull is built from a list of measured and predicted phases of these elements, in the same method. Most of those were relaxed by a learned potential and then loosely by DFT, which in a few left the potential's cell as it was.", "In our tests the cohesive energies of 22 transition metals missed by 0.4 eV per atom on average, and a compound carries its elements' errors in proportion.", "The states at the Fermi level are averaged over about 0.1 eV.", "The formation energy is relative to fcc Sr (ferromagnetic in r²SCAN, unlike the real metal; the moments lower that metal by about 8 meV per Sr atom), fcc Pt and grey Sn.", "r²SCAN puts grey tin, the reference for Sn, about 0.1 eV per atom too far below white tin, the metal (against the real difference in Mehl et al., arXiv:2010.07168). So a metal's formation energy can be about 0.1 eV too high for each Sn atom, as our fit to measured intermetallics also finds, with a wide scatter. That changes its energy above the hull only where elemental Sn is a competing phase."], "caution": "Some of these results are doubtful; see the notes after them.", "structure": {"cell": {"a": 6.487, "b": 7.092, "c": 5.894, "beta": 117.66}, "sites": [["Sr", "2a", 0, 0, 0], ["Pt", "4h", 0, 0.1997, 0.5], ["Sn", "4i", 0.3935, 0, 0.7071]], "relaxed_in": "r²SCAN", "before_relaxation": {"source": "a calculated one from the Alexandria database", "space_group": "C2/m", "cell": {"a": 6.502, "b": 7.169, "c": 5.927, "beta": 117.66}, "sites": [["Sr", "2a", 0, 0, 0], ["Pt", "4h", 0, 0.2004, 0.5], ["Sn", "4i", 0.3953, 0, 0.709]]}}, "values": {"formation_energy_eV_per_atom": -0.801, "energy_above_hull_meV_per_atom": 62, "cohesive_energy_eV_per_atom": 4.74, "band_gap_eV": 0.0, "states_at_fermi_level_per_eV_per_atom": 0.33, "unenhanced_sommerfeld_coefficient_mJ_per_K2_per_mol_of_atoms": 0.77, "density_g_per_cm3": 9.89, "volume_Å3_per_atom": 24.02, "magnetic_order": "none", "formation_energy_with_spin_orbit_eV_per_atom": -0.769, "band_gap_with_spin_orbit_eV": 0.0, "states_at_fermi_level_with_spin_orbit_per_eV_per_atom": 0.33, "dimensions_of_bonding": 3, "is_polar": false, "nearest_neighbours_Å": {"Pt–Sn": 2.67, "Sr–Pt": 3.27}, "neighbours": {"Sr": "8 Pt (4 at 3.27 and 4 at 3.86 Å) and 10 Sn at 3.49 to 3.86 Å", "Pt": "4 Sn (2 at 2.67 and 2 at 2.70 Å), 1 Pt at 2.83 Å and 4 Sr (2 at 3.27 and 2 at 3.86 Å) [2 more Pt at 3.32 Å]", "Sn": "4 Pt (2 at 2.67 and 2 at 2.70 Å), 2 Sn at 3.07 and 3.32 Å and 5 Sr at 3.49 to 3.86 Å"}, "lowest_mixture_of_other_formulas": [{"formula": "Sr6Pt11Sn12", "space_group": "Ibam", "share_of_atoms": 0.892, "formation_energy_eV_per_atom": -0.857, "structure_is_from": "the Materials Project"}, {"formula": "PtSn", "space_group": "P6_3/mmc", "share_of_atoms": 0.061, "formation_energy_eV_per_atom": -0.607, "structure_is_from": "the Materials Project"}, {"formula": "SrPt2", "space_group": "Fd-3m", "share_of_atoms": 0.046, "formation_energy_eV_per_atom": -0.946, "structure_is_from": "the Materials Project"}], "energy_above_that_mixture_meV_per_atom": 45}, "notes_on_the_results": {"notes": ["The crystal lies 62 meV per atom above another structure of this formula, one from OQMD in space group P2_1/m. That structure has a formation energy of −0.862 eV per atom and 23.2 Å³ per atom, and is listed with 10 atoms in its primitive cell. On its own mesh of k-points, that structure's gap is zero in r²SCAN.", "No lower state came from starting with parallel spins."]}, "run_times": {"relaxation_and_ground_state": ["The learned potential PET-MAD, first guess at the structure, which DFT may not use (5 atoms): 9 s on 4 vCPUs (AMD EPYC).", "Our DFT code, r²SCAN single point, 5 runs (5 atoms): from 7 s (288 k-points, light settings) to 30 s (800 k-points) on 4 vCPUs, summing to 85 s.", "Our DFT code, r²SCAN relaxation (5 atoms, 336 k-points, 5 steps): 12 s on 16 vCPUs (Intel Xeon).", "Our DFT code, r²SCAN single point with band energies (5 atoms, 360 k-points, bands at 521 k-points): 19 s on 16 vCPUs (Intel Xeon).", "Our DFT code, r²SCAN single point with density of states (5 atoms, 180 k-points, 1,440-point k-mesh for the density of states): 5 s on 16 vCPUs (AMD EPYC).", "Our DFT code, r²SCAN+SOC single point with density of states (5 atoms, 180 k-points, 1,440-point k-mesh for the density of states): 43 s on 16 vCPUs (Intel Xeon).", "Together these used 27 vCPU-minutes."]}}